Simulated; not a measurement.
{"material": "amorphous Si₇₉P₁₅Al₆ oxide", "family": "silicate glasses and oxynitrides", "design": {"base": "Si", "second": "Al", "second_percent": 6, "third": "P", "third_percent": 15, "fourth": null, "fourth_percent": 0, "nitrogen": 0}, "nominal_atomic_percent": {"Al": 1.97, "O": 67.16, "P": 4.93, "Si": 25.94}, "method": "One cell of this glass, which learned potentials quenched from the melt and DFT then relaxed. One cell's values scatter about the glass's. Springs kept the hot anions from pairing. So fast a quench leaves more disorder than a real glass has, and the composition may really crystallise or unmix. VASP then calculated the cells in r²SCAN+rVV10 at one k-point, without spin. A cell counts as relaxed if no force is over 0.15 eV/Å. A learned potential proposes how the ions follow a strain or a field, and directions in which it slides are pinned. That can leave one cell's modulus a fifth too high. The moduli are Voigt's averages, an upper bound. Neighbours are counted within 1.32 times the cation's usual distance to its three nearest anions, and their means are over the cations. The mean bond length averages each kind of bond's median. The formation energy is from the elements' crystals and molecules, whose runs had their own cutoff and k-meshes, with no correction. The electrons' responses are plain r²SCAN's. The spectrum is of independent electrons on a finer mesh, with the empty bands raised by HSE06's shift. Tauc's line is fitted where α is 30,000 to 200,000 per cm, and no gap is given where it ends well below the cells' lowest transitions. The index is at 633 nm, from ε∞ in a finite field, with that spectrum's dispersion.", "check_against_measurements": {"summary": "Against measurements on dense films and bulk glasses of oxides and oxynitrides, this method's mean error, and its root-mean-square error in a change, were: density 1% low and 5% (45 cases); Young's modulus 18% low and 21% (29 cases); index 1% high and 3% (34 cases); dielectric constant κ 3% low and 37% (76 cases); Tauc gap 13% low and 23% (31 cases, and 1 with no value). Over amorphous materials of all sorts, they were 1% high and 2% for 50 bond lengths, and 1% high and 13% for 53 coordination numbers. No formation energy or thermal conductivity was compared.", "properties": {"density": {"bar": "met", "least_change_taken_as_resolved": "12%"}, "Young's modulus": {"bar": "missed, with an error in a change of 21% (23% among films), against a bar of 11% and 64% for predicting no change", "least_change_taken_as_resolved": "26%"}, "refractive index": {"bar": "missed, with an error in a change of 4.1% among films, against a bar of 3.5% and 19% for predicting no change", "least_change_taken_as_resolved": "7%"}, "dielectric constant κ": {"bar": "missed, with an error in a change of 37% (45% among films), against a bar of 15% and 90% for predicting no change", "least_change_taken_as_resolved": "57%"}, "Tauc gap": {"bar": "missed, with an error in a change of 23%, against a bar of 9% and 39% for predicting no change", "least_change_taken_as_resolved": "26%"}, "mean bond length": {"bar": "missed, with an error in a change of 2.7% among films, against a bar of 2% and 22% for predicting no change", "least_change_taken_as_resolved": "4%"}, "mean coordination number": {"bar": "missed, with an error in a change of 13% (15% among films), against a bar of 10% and 69% for predicting no change", "least_change_taken_as_resolved": "17%"}}}, "atoms_in_the_cell": {"Al": 1, "O": 66, "P": 5, "Si": 26}, "density_g_per_cm3": 2.198, "youngs_modulus_gpa": 53.732, "mean_coordination": 4.0, "mean_bond_length_angstrom": 1.613, "formation_energy_ev_per_atom": -2.842, "static_dielectric_constant": 3.809, "refractive_index": 1.459, "tauc_gap_ev": 7.796, "bulk_modulus_gpa": 38.942, "shear_modulus_gpa": 21.154, "electronic_dielectric_constant": 2.108, "hse06_gap_between_levels_at_gamma_ev": 6.141, "failures": [], "structure_from_the_learned_potential": {"cubic_cell_side_angstrom": 11.413, "positions_angstrom": {"Al": [[5.014, 7.456, 1.179]], "O": [[11.283, 2.115, 6.319], [9.895, 0.394, 7.592], [6.487, 8.246, 1.655], [0.24, 3.964, 4.467], [4.38, 9.144, 7.283], [0.074, 6.596, 6.943], [5.321, 4.892, 9.191], [9.577, 4.394, 3.041], [2.116, 7.259, 3.838], [4.307, 2.63, 5.298], [4.139, 7.054, 8.995], [6.672, 7.125, 9.252], [5.737, 1.746, 1.323], [6.506, 9.745, 5.96], [7.808, 0.921, 8.74], [7.838, 10.713, 3.901], [0.281, 8.533, 5.03], [5.163, 6.351, 11.185], [10.96, 9.024, 7.831], [7.784, 3.84, 9.576], [8.125, 2.196, 0.261], [1.987, 6.593, 11.379], [3.395, 5.019, 4.499], [3.544, 2.196, 11.244], [11.192, 6.411, 3.634], [5.739, 2.671, 7.988], [9.001, 4.637, 0.455], [7.145, 3.886, 2.073], [9.135, 8.787, 1.983], [10.943, 10.64, 1.287], [3.828, 8.637, 0.775], [1.711, 0.039, 2.43], [4.408, 4.564, 6.977], [8.98, 7.445, 7.188], [8.042, 1.551, 2.732], [0.286, 7.018, 9.431], [11.393, 5.717, 0.58], [7.662, 8.171, 4.077], [4.338, 6.504, 2.5], [2.006, 5.282, 2.192], [2.075, 8.181, 7.919], [3.97, 0.906, 3.435], [6.936, 4.756, 7.144], [9.717, 5.163, 8.145], [4.295, 11.158, 0.302], [1.013, 1.362, 0.29], [3.548, 9.553, 9.708], [9.112, 9.615, 5.849], [2.079, 3.582, 6.26], [5.607, 11.394, 7.934], [9.715, 11.355, 10.119], [9.641, 5.416, 5.499], [5.729, 1.327, 10.186], [1.832, 10.251, 0.084], [4.381, 11.322, 5.729], [6.381, 1.299, 4.73], [1.635, 1.689, 4.493], [10.962, 8.295, 0.121], [2.385, 2.562, 2.162], [10.01, 3.155, 9.811], [9.013, 1.293, 5.185], [1.72, 3.996, 0.081], [8.544, 9.911, 8.371], [8.155, 6.376, 2.265], [0.387, 8.465, 2.501], [8.958, 2.831, 7.267]], "P": [[1.487, 5.347, 0.768], [0.612, 7.728, 3.868], [5.729, 4.254, 7.794], [5.451, 6.455, 9.682], [9.032, 11.341, 8.837]], "Si": [[7.807, 7.938, 2.464], [9.422, 8.995, 7.304], [2.158, 2.471, 0.571], [7.833, 0.879, 4.161], [8.758, 3.415, 10.841], [7.219, 2.327, 1.599], [0.939, 2.839, 5.385], [9.769, 1.648, 6.558], [0.984, 11.279, 0.983], [3.408, 9.859, 11.298], [7.762, 9.507, 4.967], [9.074, 3.775, 8.555], [9.909, 6.154, 6.912], [4.78, 1.174, 4.81], [0.359, 7.053, 10.996], [0.543, 7.752, 7.976], [6.216, 1.253, 8.683], [3.076, 6.045, 3.294], [3.553, 8.493, 8.497], [10.625, 9.076, 1.512], [5.239, 10.376, 6.73], [8.451, 4.855, 1.964], [3.558, 3.969, 5.731], [10.492, 5.039, 4.189], [4.832, 1.229, 0.08], [2.427, 1.274, 3.162]]}}, "structure_relaxed_by_dft": {"cubic_cell_side_angstrom": 11.414, "positions_angstrom": {"Al": [[5.002, 7.443, 1.174]], "O": [[11.268, 2.153, 6.323], [9.895, 0.408, 7.597], [6.478, 8.228, 1.647], [0.27, 3.996, 4.477], [4.381, 9.151, 7.286], [0.071, 6.584, 6.948], [5.318, 4.891, 9.184], [9.601, 4.394, 3.038], [2.105, 7.255, 3.818], [4.308, 2.624, 5.295], [4.171, 7.063, 8.994], [6.7, 7.092, 9.279], [5.753, 1.728, 1.328], [6.513, 9.743, 5.968], [7.811, 0.916, 8.743], [7.836, 10.707, 3.897], [0.305, 8.527, 5.055], [5.154, 6.339, 11.183], [10.969, 9.024, 7.824], [7.769, 3.848, 9.593], [8.132, 2.186, 0.256], [1.981, 6.596, 11.385], [3.379, 5.01, 4.493], [3.559, 2.204, 11.265], [11.184, 6.432, 3.636], [5.752, 2.683, 7.996], [9.018, 4.623, 0.46], [7.158, 3.876, 2.076], [9.125, 8.783, 1.989], [10.926, 10.651, 1.281], [3.818, 8.627, 0.777], [1.684, 0.057, 2.425], [4.45, 4.568, 6.955], [8.98, 7.451, 7.195], [8.074, 1.546, 2.727], [0.272, 7.026, 9.434], [11.388, 5.707, 0.576], [7.65, 8.164, 4.077], [4.326, 6.483, 2.481], [1.99, 5.279, 2.185], [2.084, 8.16, 7.927], [3.956, 0.913, 3.416], [6.966, 4.758, 7.173], [9.709, 5.164, 8.149], [4.288, 11.155, 0.307], [1.013, 1.368, 0.271], [3.537, 9.548, 9.715], [9.118, 9.61, 5.84], [2.095, 3.582, 6.286], [5.608, 11.413, 7.911], [9.72, 11.361, 10.117], [9.64, 5.415, 5.498], [5.724, 1.318, 10.185], [1.823, 10.248, 0.092], [4.386, 11.317, 5.707], [6.378, 1.303, 4.698], [1.631, 1.704, 4.503], [10.969, 8.292, 0.143], [2.359, 2.576, 2.164], [10.001, 3.148, 9.796], [9.001, 1.283, 5.197], [1.729, 4.005, 0.075], [8.555, 9.926, 8.362], [8.163, 6.369, 2.266], [0.374, 8.493, 2.527], [8.932, 2.831, 7.269]], "P": [[1.483, 5.346, 0.764], [0.611, 7.739, 3.876], [5.747, 4.256, 7.795], [5.462, 6.443, 9.687], [9.04, 11.35, 8.838]], "Si": [[7.8, 7.929, 2.463], [9.43, 9.001, 7.3], [2.157, 2.477, 0.569], [7.838, 0.874, 4.153], [8.763, 3.406, 10.841], [7.233, 2.315, 1.6], [0.947, 2.857, 5.399], [9.762, 1.66, 6.56], [0.967, 11.289, 0.974], [3.399, 9.856, 11.307], [7.761, 9.502, 4.965], [9.049, 3.782, 8.552], [9.902, 6.152, 6.914], [4.777, 1.172, 4.786], [0.35, 7.053, 10.999], [0.546, 7.745, 7.974], [6.22, 1.255, 8.685], [3.063, 6.034, 3.286], [3.559, 8.494, 8.499], [10.614, 9.087, 1.522], [5.238, 10.381, 6.721], [8.464, 4.849, 1.969], [3.567, 3.968, 5.731], [10.504, 5.051, 4.191], [4.839, 1.223, 0.087], [2.408, 1.285, 3.163]]}}, "run_times": ["melt and quench on the learned potential PET-MAD-S 1.6 (with VASP's single points, to correct its pressure), 6 runs (97 to 104 atoms): 4,774 to 7,324 s each on 4 vCPUs (AMD EPYC, Intel Xeon).", "r²SCAN+rVV10 relaxation in VASP, 6 runs (97 to 104 atoms): 303 to 799 s each on 16 vCPUs (AMD EPYC, Intel Xeon).", "r²SCAN response to a field in VASP, 4 runs (97 to 104 atoms): 1,074 to 1,334 s each on 16 vCPUs (AMD EPYC, Intel Xeon).", "r²SCAN response to a field in VASP (again, by damped steps, as the Born charges had missed their sum rule), 2 runs (97 to 98 atoms): 1,548 to 2,092 s each on 16 vCPUs (AMD EPYC, Intel Xeon).", "r²SCAN+rVV10 force constants in VASP, 4 runs (97 to 104 atoms): 426 to 1,059 s each on 16 vCPUs (AMD EPYC, Intel Xeon).", "r²SCAN+rVV10 elastic constants in VASP, 6 runs (97 to 104 atoms): 677 to 1,382 s each on 16 vCPUs (AMD EPYC, Intel Xeon).", "HSE06 levels in VASP, 4 runs (97 to 104 atoms): 143 to 360 s each on 16 vCPUs (AMD EPYC, Intel Xeon).", "r²SCAN optical spectrum in VASP, 4 runs (97 to 104 atoms): 344 to 760 s each on 16 vCPUs (AMD EPYC, Intel Xeon)."]}